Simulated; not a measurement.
{"formula": "PbHfO3", "space_group": "Pbam", "property": "relaxed structure and ground state", "method": {"name": "PBE0", "program": "dft", "in_general": "The crystal is relaxed with density functional theory in a plane-wave PAW code, using PBE0, a hybrid functional with a quarter of exact exchange, with spin. DFT starts from a learned potential's guess (PET-MAD or PET-OMat) where that lies near the starting structure, and from the starting structure too where the guess goes far. A few collinear magnetic orders are tried wherever a moment survives, and the relaxation keeps the starting symmetry unless such an order lowers it. All this is at 0 K, for perfectly ordered crystals, without zero-point energy, spin–orbit coupling, a Hubbard U or long-range dispersion forces. Here r²SCAN relaxes each crystal first and searches its magnetic orders. PBE0 then relaxes it again on a coarser k-mesh, and its energy is corrected to the usual mesh by the change that r²SCAN shows between the two. In HSE06, where we tested it, that leaves an error of about 2 meV per atom in an insulator, and up to 20 in a metal. Where both functionals give a crystal no moments and a gap of over 0.15 eV, and r²SCAN shows that the coarser mesh displaces its structure, that is corrected in the same way.", "caveats": ["PBE0 is meant for wide gaps. In our tests, those that it put under 5 eV were 0.5 eV too wide on average, though ZnO's and AgCl's were a little too narrow.", "Spin–orbit coupling, which is left out, may narrow this gap. In our tests on 186 insulators with lead, pooled over methods from PBE and r²SCAN to hybrids and G₀W₀, it took 0.3 eV off the gap in the median, and up to 1.4."]}, "values": {"volume_Å3_per_atom": 14.14, "density_g_per_cm3": 10.18, "formation_energy_eV_per_atom": -2.591, "band_gap_eV": 4.58, "least_direct_gap_eV": 4.58, "magnetic_order": "none"}, "structure": {"cell": {"a": 5.883, "b": 11.737, "c": 8.193}, "sites": [["Pb", "4g", 0.2013, 0.1315, 0], ["Pb", "4h", 0.194, 0.1254, 0.5], ["Hf", "8i", 0.2405, 0.3766, 0.2504], ["O", "4e", 0, 0, 0.292], ["O", "4f", 0, 0.5, 0.2668], ["O", "4g", 0.203, 0.8996, 0], ["O", "4h", 0.2257, 0.8474, 0.5], ["O", "8i", 0.0298, 0.2389, 0.2235]], "relaxed_in": "PBE0", "starting_structure": "a measured one from the Crystallography Open Database", "before_relaxation": {"space_group": "Pbam", "cell": {"a": 5.84, "b": 11.706, "c": 8.175}, "sites": [["Pb", "4g", 0.2072, 0.1298, 0], ["Pb", "4h", 0.2114, 0.1232, 0.5], ["Hf", "8i", 0.2421, 0.3745, 0.2545], ["O", "4e", 0, 0, 0.2932], ["O", "4f", 0, 0.5, 0.265], ["O", "4g", 0.1996, 0.9017, 0], ["O", "4h", 0.2329, 0.8439, 0.5], ["O", "8i", 0.028, 0.241, 0.219]]}}, "measured": ["Measured at an unlisted temperature: a = 5.840 Å, b = 11.706 Å and c = 8.175 Å (Philosophical Magazine, Part A 79, 847, 1999; COD 1521291). The relaxed volume is 1.2% larger. In the measured cell, the relaxed fractional coordinates put every atom within 0.11 Å of its measured place."], "notes_on_the_results": {"notes": ["Relaxed PbHfO₃: space group Pbam, 40 atoms in the primitive cell, 14.14 Å³ per atom, 10.18 g/cm³", "Neighbours: Pb1 has 4 O (1 at 2.41, 2 at 2.44 and 1 at 2.72 Å) [PbO₄, all to one side, with angles of 71, 81, 97 and 121°; 4 more O at 3.07 to 3.08 Å]. Pb2 has 8 O at 2.49 to 3.01 Å [1 more O at 3.27 Å]. Hf has 6 O at 2.03 to 2.19 Å [HfO₆ octahedron, angles 82 to 99°]. O1 and O4 have 2 Hf at 2.08 to 2.13 Å (158 to 162° apart) and 2 Pb at 2.49 to 2.65 Å. O2 has 2 Hf at 2.03 Å (172° apart) and 2 Pb at 3.01 Å. O3 and O5 have 2 Hf at 2.05 to 2.19 Å (156 to 162° apart) and 2 Pb (1 at 2.41 to 2.44 and 1 at 2.72 to 2.80 Å). The shortest Pb–Hf distance is 3.36 Å and Pb–Pb 3.73 Å.", "Formation energy: −2.591 eV per atom, from fcc Pb (space group Fm-3m), hcp Hf (space group P6_3/mmc) and O₂ molecules.", "Magnetism: no moments.", "r²SCAN had relaxed the crystal to 14.10 Å³ per atom.", "Band gap (PBE0): 4.58 eV, direct, at Γ. Spin–orbit coupling, which is left out, may narrow this gap. In our tests on 186 insulators with lead, pooled over methods from PBE and r²SCAN to hybrids and G₀W₀, it took 0.3 eV off the gap in the median, and up to 1.4. On this structure r²SCAN's gap is 3.32 eV, and direct. PBE0 is meant for wide gaps. In our tests, those that it put under 5 eV were 0.5 eV too wide on average, though ZnO's and AgCl's were a little too narrow."]}, "run_times": {"this_calculation": ["The learned potential PET-MAD, first guess at the structure, which DFT may not use (40 atoms): 22 s on 4 vCPUs (AMD EPYC).", "r²SCAN single point, 2 runs (40 atoms): 18 s (8 k-points) and 2.0 min (16 k-points, spin-polarised) on 4 vCPUs (AMD EPYC).", "r²SCAN single point, 2 runs (40 atoms, 80 k-points): 19 to 41 s each on 16 vCPUs.", "r²SCAN relaxation (40 atoms, 16 k-points, 7 steps): 2.0 min on 16 vCPUs (Intel Xeon).", "PBE0 relaxation (40 atoms, 8 k-points, 7 steps): 17 min on 16 vCPUs (AMD EPYC).", "r²SCAN single point with band energies (40 atoms, 16 k-points, bands at 42 k-points): 49 s on 16 vCPUs (Intel Xeon).", "r²SCAN single point with band energies (40 atoms, 16 k-points, bands at 4 k-points): 39 s on 4 vCPUs (AMD EPYC).", "PBE0 single point with band energies (40 atoms, 18 k-points, bands at 1 k-point): 97 s on 32 vCPUs (AMD EPYC).", "Together these used 6.7 vCPU-hours."]}}